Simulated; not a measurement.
{"formula": "LiCaMgSiN3", "space_group": "C2/m", "property": "Seebeck coefficient against doping and temperature", "of": {"carriers": "holes"}, "method": {"name": "Boltzmann equation at a constant relaxation time, on HSE06's bands with spin–orbit coupling, as our own script fitted them to its levels and r²SCAN's", "program": "The DFT code and BoltzTraP2 26.3.1", "known_error": "In our only tests with gaps over 1 eV in r²SCAN, on three oxides and TiCoSb, whose gaps reach 2.2 eV, it fell short of all 14 measured coefficients, typically by a third."}, "notes": ["BoltzTraP2 interpolated the bands from 320 k-points that symmetry leaves distinct, and misses further points near the edges by about 1 meV.", "Each mass is that of one parabolic band with as many holes and the same conductivity or Seebeck coefficient.", "The values without an axis are for grains of all orientations side by side. In so low a symmetry the axes are the conductivity's principal ones, which are found anew at each doping and temperature.", "While one sign of carrier conducts, the coefficient depends on how the relaxation time changes with energy, and not on its length. The second set of values has scattering in proportion to the density of states, which in doped crystals missed measurements by more, nearly always falling short, and sometimes had the wrong sign.", "The highest power factor is sought among the dopings of 10¹⁷ to 10²¹ per cm³ that give the coefficient the carriers' own sign, and leave the Fermi level within 0.5 eV of the gap.", "Doping only moves the Fermi level in the static crystal's bands, which is crude at 10²¹ per cm³. Phonon drag and polarons are left out, and whether the crystal can be so doped or so heated isn't calculated.", "The remaining notes are on the crystal's structure and ground state.", "The gap in r²SCAN is typically 20 to 30% too narrow, by our tests."], "structure": {"cell": {"a": 5.55, "b": 9.82, "c": 5.984, "beta": 97.03}, "sites": [["Li", "4i", 0.1804, 0, 0.41], ["Ca", "4g", 0, 0.1804, 0], ["Mg", "4h", 0, 0.2648, 0.5], ["Si", "4i", 0.37, 0, 0.8216], ["N", "4i", 0.3081, 0, 0.1102], ["N", "8j", 0.2464, 0.3549, 0.3103]], "relaxed_in": "r²SCAN", "starting_structure": "a calculated one from the Materials Project"}, "values": {"net_doping_per_cm3": [1e+18, 1e+19, 1e+20, 1e+21], "seebeck_coefficient_microvolt_per_K": {"300 K": [547, 350, 167, 53], "600 K": [644, 446, 254, 103], "900 K": [705, 507, 312, 139]}, "seebeck_coefficient_with_scattering_by_density_of_states_microvolt_per_K": {"300 K": [490, 295, 120, 7], "600 K": [580, 382, 191, 32], "900 K": [633, 435, 239, 64]}, "seebeck_coefficient_by_axis_microvolt_per_K": {"best conducting": {"300 K": [546, 349, 166, 54], "600 K": [645, 448, 256, 107], "900 K": [707, 509, 314, 142]}, "second": {"300 K": [548, 351, 168, 50], "600 K": [643, 445, 252, 94], "900 K": [699, 501, 305, 129]}, "third": {"300 K": [548, 352, 168, 46], "600 K": [643, 445, 252, 101], "900 K": [706, 508, 313, 146]}}, "conductivity_over_relaxation_time_1e18_per_ohm_m_s": {"300 K": [0.026, 0.26, 2.5, 20], "600 K": [0.023, 0.23, 2.3, 18], "900 K": [0.02, 0.2, 1.9, 16]}, "conductivity_over_relaxation_time_by_axis_1e18_per_ohm_m_s": {"best conducting": {"300 K": [0.051, 0.5, 4.9, 39], "600 K": [0.045, 0.45, 4.4, 36], "900 K": [0.038, 0.38, 3.8, 32]}, "second": {"300 K": [0.023, 0.23, 2.3, 18], "600 K": [0.021, 0.21, 2.0, 16], "900 K": [0.017, 0.17, 1.7, 14]}, "third": {"300 K": [0.0046, 0.046, 0.45, 3.4], "600 K": [0.0041, 0.041, 0.4, 3.1], "900 K": [0.0035, 0.035, 0.34, 2.8]}}, "fermi_level_below_the_valence_band_top_eV": {"300 K": [-0.1, -0.04, 0.04, 0.2], "600 K": [-0.26, -0.14, -0.01, 0.18], "900 K": [-0.45, -0.27, -0.08, 0.14]}, "conductivity_mass_in_electron_masses": {"300 K": [1.1, 1.1, 1.1, 1.4], "600 K": [1.2, 1.2, 1.2, 1.5], "900 K": [1.4, 1.4, 1.5, 1.8]}, "seebeck_mass_in_electron_masses": {"300 K": [1.5, 1.5, 1.5, 1.8], "600 K": [1.6, 1.6, 1.6, 1.9], "900 K": [1.7, 1.7, 1.7, 1.8]}, "highest_power_factor_over_relaxation_time_1e10_W_per_m_K2_s": {"300 K": 7.2, "600 K": 20, "900 K": 31}, "doping_at_that_power_factor_per_cm3": {"300 K": 2e+20, "600 K": 6e+20, "900 K": 8e+20}, "seebeck_coefficient_at_that_power_factor_microvolt_per_K": {"300 K": 138, "600 K": 130, "900 K": 156}, "gap_of_these_bands_eV": 4.19}, "ground_state": {"method": "r²SCAN", "program": "dft", "energy_above_hull_meV_per_atom": 3, "magnetic_order": "none"}, "notes_on_the_results": {"notes": ["The bands are r²SCAN's, corrected by a fit to HSE06's own levels at 53 k-points. Near the edges the fit misses a point that is left out of it by about 3 meV, on average.", "The bands have a gap of 4.19 eV, against a gap of 3.46 eV in r²SCAN with spin–orbit coupling.", "Within 0.3 eV of their top, the valence bands have maxima at the zone-boundary point k = (0, 1, 0.5) (one valley). Here k is in the reciprocal axes of the conventional cell. Valleys with a barrier of under 15 meV between them count as one."]}, "run_times": {"this_property": ["r²SCAN+SOC single point with band energies, 7 runs (14 atoms, 60 k-points): from 8 s (bands at 10 k-points) to 28 s (bands at 77 k-points) on 16 vCPUs (AMD EPYC), summing to 2.1 min.", "Gaussian-process model of a hybrid's correction to the bands, 3 runs: 2 s each on 4 vCPUs (Intel Xeon), summing to 6 s.", "HSE06+SOC single point with band energies, 2 runs (14 atoms, 3×3×3 k-mesh, light settings): 50 s (bands at 19 k-points) and 61 s (bands at 24 k-points) on 16 vCPUs (AMD EPYC).", "BoltzTraP2, band interpolation and Boltzmann transport (14 atoms, 8 bands, 320 irreducible k-points): 9 s on 4 vCPUs (Intel Xeon).", "BoltzTraP2, band interpolation and search for valleys (14 atoms, 8 bands, 320 irreducible k-points): 4 s on 4 vCPUs (Intel Xeon).", "Together these used 65 vCPU-minutes."]}}